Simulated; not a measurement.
{"formula": "SmBiW2O9", "space_group": "Pnma", "property": "the gap and the moments in a hybrid functional", "method": {"name": "a hybrid functional, starting from the crystal as relaxed in r²SCAN", "program": "dft", "settings": {"hybrid": "B3LYP"}, "run_in": "B3LYP", "as_run": ["The DFT code calculated the crystal as relaxed in r²SCAN, with no atom moved, in B3LYP, which has 20% exact exchange at every range, with parameters fitted to molecules."], "in_general": "Bands and any moments are made self-consistent in the hybrid from the ground state's magnetic order, with atoms held and without spin–orbit coupling. The less a crystal screens, the more exact exchange it needs. In our tests against 125 nonmagnetic solids' measured gaps, HSE06 was mostly nearer where PBE0 gave under 5 eV, which averaged 0.5 too wide. PBE0 was nearer above. Beyond 6.5 eV both fell short. The DFT code gives the levels and the moments, and our own scripts find the band edges among them.", "caveats": ["The 4f electrons of Sm are held in the core, so these bands lack their levels, some of which may really lie inside a gap.", "Spin–orbit coupling, which is left out, may narrow this gap. In our tests on 266 insulators with bismuth, pooled over methods from PBE and r²SCAN to hybrids and G₀W₀, it took 0.45 eV off the gap in the median, and up to 1.7.", "Our PAW files hold the 4f electrons of Sm in the core, as those of a trivalent ion, so its 4f moments and levels are left out unless a method treats that shell by name."]}, "notes": ["The DFT code calculated the crystal as relaxed in r²SCAN, with no atom moved, in B3LYP, which has 20% exact exchange at every range, with parameters fitted to molecules.", "The 4f electrons of Sm are held in the core, so these bands lack their levels, some of which may really lie inside a gap."], "structure": {"cell": {"a": 32.444, "b": 5.67, "c": 4.005}, "sites": [["Sm", "4c", 0.167, 0.25, 0.2313], ["Bi", "4c", 0.0273, 0.25, 0.8032], ["W", "4c", 0.2938, 0.25, 0.2962], ["W", "4c", 0.422, 0.25, 0.7955], ["O", "4c", 0.24, 0.25, 0.2226], ["O", "4c", 0.2978, 0.25, 0.7402], ["O", "4c", 0.4277, 0.25, 0.2397], ["O", "8d", 0.0284, 0.5228, 0.2332], ["O", "8d", 0.1114, 0.5041, 0.2325], ["O", "8d", 0.1789, 0.0237, 0.7271]], "relaxed_in": "r²SCAN", "starting_structure": "a measured one from the Crystallography Open Database"}, "values": {"band_gap_by_B3LYP_in_eV": 4.8}, "notes_on_the_results": {"notes": ["Band gap (B3LYP): 4.80 eV, indirect, from a point near k = (0, 0.31, 0) to Γ. The least direct gap is 4.90 eV, at a point near k = (0, 0, 0.44). Spin–orbit coupling, which is left out, may narrow this gap. In our tests on 266 insulators with bismuth, pooled over methods from PBE and r²SCAN to hybrids and G₀W₀, it took 0.45 eV off the gap in the median, and up to 1.7. r²SCAN's own gap is 3.50 eV, from a point near k = (0.35, 0.35, 0.5) to Γ, and its least direct gap is 3.67 eV. Here k is in the reciprocal axes of the conventional cell."]}, "run_times": {"this_calculation": ["B3LYP single point with band energies (52 atoms, 18 k-points, bands at 11 k-points): 12 min on 32 vCPUs (AMD EPYC)."]}}